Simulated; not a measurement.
{"formula": "Na4Mg3H10", "space_group": "I4/mmm", "property": "elastic stiffness", "method": {"name": "r²SCAN, from the stresses under strains of about 1% with the atoms relaxed, at 0 K", "program": "dft", "known_error": "In our tests of r²SCAN on semiconductors and insulators without moments, the bulk modulus was typically 6% from the measured one (167 crystals), and the shear modulus 4%, mostly too high (57)."}, "notes": ["The constants are the independent ones, in Voigt's notation, with x along a and y in the plane of a and b.", "The first three moduli are a polycrystal's, as Hill's means of Reuss's and Voigt's bounds, and they give the sound speeds and the Debye temperature. The hydrostatic bulk modulus is a single crystal's, in the limit of zero pressure. The minimum conductivity is Cahill's estimate of what vibrations alone would carry in the same solid fully disordered, at high temperature, and isn't the crystal's.", "An elastically stable crystal can still have unstable vibrations.", "The remaining notes are on the crystal's structure and ground state.", "The gap in r²SCAN is typically 20 to 30% too narrow, by our tests."], "structure": {"cell": {"a": 3.81, "c": 27.282}, "sites": [["Na", "4e", 0, 0, 0.2951], ["Na", "4e", 0, 0, 0.4303], ["Mg", "2a", 0, 0, 0], ["Mg", "4e", 0, 0, 0.1413], ["H", "4c", 0, 0.5, 0], ["H", "4e", 0, 0, 0.0704], ["H", "4e", 0, 0, 0.2129], ["H", "8g", 0, 0.5, 0.1402]], "relaxed_in": "r²SCAN", "starting_structure": "a calculated one from the Alexandria database"}, "values": {"bulk_modulus_GPa": 36.2, "shear_modulus_GPa": 28.5, "young_modulus_GPa": 67.8, "poisson_ratio": 0.19, "elastically_stable": true, "elastic_constants_GPa": {"C11": 71.5, "C12": 17.1, "C13": 20.0, "C33": 68.2, "C44": 30.7, "C66": 30.6}, "density_g_per_cm3": 1.47, "hydrostatic_bulk_modulus_GPa": 36.2, "bulk_modulus_bounds_GPa": [36.2, 36.2], "shear_modulus_bounds_GPa": [28.4, 28.7], "universal_anisotropy_index": 0.05, "bulk_over_shear_modulus": 1.27, "young_moduli_along_x_y_z_GPa": [63.7, 63.7, 59.2], "linear_compressibilities_along_x_y_z_per_TPa": [9.19, 9.19, 9.27], "longitudinal_sound_speed_km_per_s": 7.11, "transverse_sound_speed_km_per_s": 4.41, "mean_sound_speed_km_per_s": 4.86, "debye_temperature_K": 639, "minimum_lattice_thermal_conductivity_W_per_m_K": 1.7}, "ground_state": {"method": "r²SCAN", "program": "dft", "energy_above_hull_meV_per_atom": 17, "magnetic_order": "none"}, "run_times": {"this_property": ["r²SCAN relaxation in a fixed cell for the elastic constants, 5 runs (17 atoms, 128 k-points): from 6 s (3 steps) to 23 s (5 steps) on 16 vCPUs (Intel Xeon), summing to 63 s."]}}